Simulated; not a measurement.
{"formula": "Ba2Zr7O16", "space_group": "R-3", "property": "point defect", "of": {"defect": "interstitial Ba"}, "method": {"name": "r²SCAN supercell at one k-point, searched from several starting structures in PBEsol, relaxed in VASP, given its energies by single points in our DFT code, corrected for its size, and set against HSE06's band edges", "program": "VASP 6.6.1 for the supercells' structures, with our DFT code for their energies, our DFT code for the band edges and the permittivity, and pydefect 0.10.1 for the correction", "known_error": "This sort of defect wasn't checked systematically, but donors' levels deeper than 0.1 eV were 0.4 eV from measured ones on average, and anion vacancies' 0.6 eV; formation energies were 0.5 eV off for Schottky and Frenkel pairs, nearly all in halides, and a like calculation of neutral oxygen vacancies was 0.8 eV off. All those tests but the oxygen vacancies' had VASP's energies for the supercells, and not our DFT code's. The cells weren't relaxed again in our DFT code, which would usually change the energies only slightly. A capture's relaxation and emission peak are more sensitive to that."}, "notes": ["Charges from +2 to 0 were calculated, in a supercell of 75 atoms whose images lie 9.8 Å apart. There, at one mean-value k-point, away from Γ, VASP relaxed nine defect structures with PBEsol, and then, with r²SCAN, the best at each charge that the defect held. A relaxation stops, often at its first step in the second functional, once it is predicted to gain under 4 meV more in the first or 8 meV in the second, and that gain is counted. One that runs out of steps may have up to 50 meV left. The size correction (after Kumagai and Oba) uses a static permittivity of 21 to 24 by axis.", "The remaining notes are on the crystal's structure and ground state.", "The gap in r²SCAN is typically 20 to 30% too narrow, by our tests."], "caution": "Some of these results are doubtful; see the notes after them.", "structure": {"cell": {"a": 6.479, "c": 27.197}, "sites": [["Ba", "6c", 0, 0, 0.3337], ["Zr", "3a", 0, 0, 0], ["Zr", "18f", 0.0021, 0.3689, 0.8837], ["O", "6c", 0, 0, 0.2342], ["O", "6c", 0, 0, 0.4315], ["O", "18f", 0.0054, 0.2693, 0.9551], ["O", "18f", 0.0132, 0.2889, 0.1374]], "relaxed_in": "r²SCAN", "starting_structure": "a calculated one from the Materials Project"}, "values": {"host_band_gap_eV": 5.42, "stable_charges": [2, 1, 0], "further_charges_may_be_stable": true, "transition_levels": [{"charges": "+2/+1", "above_valence_band_eV": 4.09, "below_conduction_band_eV": 1.33, "kind": "electron localised at the defect"}, {"charges": "+1/0", "above_valence_band_eV": null, "below_conduction_band_eV": null}], "formation_energy_with_fermi_level_at_valence_band_top_eV": {"+2": -1.77, "+1": 2.32, "0": null}, "formation_energy_with_fermi_level_in_mid_gap_eV": 3.66, "growth_for_these_energies": {"favours_the_defect": "most", "chemical_potentials_from_elements_at_0_K_eV": {"Ba": -1.34}, "in_equilibrium_with": ["the phases into which the crystal would decompose, in its place", "solid ZrO₂ from the Materials Project", "solid BaZrO₃ from the Materials Project", "solid ZrO (structure by analogy)"]}, "opposite_growth": {"chemical_potentials_from_elements_at_0_K_eV": {"Ba": -5.65}, "in_equilibrium_with": ["the phases into which the crystal would decompose, in its place", "O₂ gas at 1000 K and 1 bar", "solid ZrO₂ from the Materials Project", "solid BaZrO₃ from the Materials Project"], "adds_to_formation_energy_eV": 4.32}, "unpaired_electrons": {"+2": 0, "+1": 1}, "capture_of_a_carrier": {"charge_before": 1, "captures": "hole", "zero_phonon_line_eV": 4.09, "relaxation_energy_eV": 0.86, "mean_phonon_energy_meV": 66, "huang_rhys_factor": 13.0, "classical_barrier_to_nonradiative_capture_eV": 3.04, "emission_peak_if_radiative_eV": 3.23, "emission_width_at_300_K_eV": 0.61}}, "ground_state": {"method": "r²SCAN", "program": "our DFT code", "energy_above_hull_meV_per_atom": 34, "magnetic_order": "none"}, "notes_on_the_results": {"notes": ["Aligned by the mean electrostatic potential, HSE06's valence-band top lies 0.71 eV below r²SCAN's, and its conduction-band bottom 0.41 eV above r²SCAN's, whose gap is 4.30 eV with the supercell's settings. Unless it is said below, a deep level stays put while those edges move, so its depth changes by that edge's shift.", "The formation energies and levels are from single points in our DFT code with r²SCAN, at the same k-point, on the structures that VASP relaxed: the perfect cell's and the defect's at charges of +2, +1 and 0, and also as the trapped electron distorts it. The elements' energies are our DFT code's too, as the chemical potentials are. The structures, the spins, the orbitals that decide which states count, the band masses and the relaxation that follows a capture are VASP's. So are r²SCAN's own gap and band edges above, and the energy by which the perfect crystal traps a carrier, which therefore compares only roughly with the energies here.", "At the level (+2/+1) the electron is localised on a single Zr (one with 7 O neighbours). Its energy is taken from the orbital that it fills, in the distorted cell with that orbital empty, since r²SCAN would spread it out, and moves with the conduction-band bottom from r²SCAN to HSE06. The level (+1/0) isn't given: a further electron may well be held like the one before it, but this method can't show how deeply. It isn't known whether the defect can turn negative.", "At a charge of +2, it has 7 O at 2.36 to 2.87 Å, and one Zr atom has moved 2.0 Å away from it. At a charge of +1 the defect has the localised electron. 51% of its orbital is on one Zr, with 15% on another Zr nearby. The first Zr's 7 bonds to O, of 2.06 to 2.94 Å, change by between −0.05 and +0.13 Å.", "These energies put the crystal 34 meV per atom above its competing phases of other formulas, so it is taken as level with them, which narrows the chemical potentials' range or fixes them. From its element at 0 K, whatever else that would form, it costs 1.34 eV less.", "At a charge of +1 the defect can capture a hole from the valence-band top, which frees 4.09 eV. The atoms then move, by 2.0 amu^½ Å in mass-weighted distance, and give 0.86 eV to phonons, so the emission peaks at 3.23 eV. Of that relaxation, 0.33 eV is the correction for the cell's size, mostly for the ions' polarisation beyond it. The motion and its forces are only those within the cell. By the forces that set off that motion, the phonons' mean energy is 66 meV, and so the Huang–Rhys factor is 13. That makes the band 0.56 eV wide at half its height in the cold, and 0.61 eV at 300 K. The two states' parabolas cross 3.0 eV up, which is the classical barrier to capture without light. Any error in HSE06's gap passes into these energies. Stiff modes rule the phonons' mean energy, so the Huang–Rhys factor is a lower bound. The hole is taken from its band's edge, though by this method it first traps itself in this crystal, by 0.58 eV, which would lower the zero-phonon line by as much. In our tests in GaN, this method's emission peaks were 0.15 to 0.9 eV too low.", "These further numbers aren't settled. By r²SCAN's own states, at +2, +1 and 0, without the trapped one, (+1/0) lies 1.06 eV inside the conduction band.", "By this method an electron also traps itself in the perfect crystal, by perhaps 0.23 eV, so no more than the rest of its depth binds it to the defect.", "These numbers aren't settled, and are only for information. With the Fermi level at the valence-band top, the formation energy came out at 7.69 eV or less at a charge of 0. A bound isn't a run's energy, but that of the next charge with a weakly bound carrier added.", "O₂ is taken as no richer than at 1000 K and 1 bar, and all else is at 0 K. With the Fermi level less than 0.88 eV above the valence-band top its energy is below zero, so it would form until it had pushed the Fermi level back.", "Only its likeliest places were calculated, so a lower one may have been missed. At a charge of +2 it has pushed one Zr so far that it may have taken that atom's site, and left that atom as the interstitial. The two may then cost less apart. Only the nearest neighbours are listed, so longer bonds may be left out. HSE06 often makes so wide a gap too narrow, by a few tenths of an eV or, in the widest, by over 2 eV, so levels may lie further from one edge or both than is given, and one just inside the true gap may be missed. The edges' error also passes into the formation energies of charged states, and of those with a shallow or localised carrier."]}, "run_times": {"this_property": ["Our DFT code, r²SCAN single point (25 atoms, 32 k-points): 13 s on 4 vCPUs (Intel Xeon Platinum 8259CL).", "Our DFT code, HSE06 single point with band energies (25 atoms, 25 k-points, bands at 4 k-points): 82 s on 16 vCPUs (AMD EPYC).", "Our DFT code, r²SCAN single point with band energies (25 atoms, 81 k-points, bands at 4 k-points): 16 s on 4 vCPUs (AMD EPYC).", "Our DFT code, r²SCAN DFPT Γ-point phonons, permittivity and Born charges with their ground state (25 atoms, 32 k-points, further k-points of its own for the field's response): 55 s on 16 vCPUs (Intel Xeon).", "pydefect, finite-size charge corrections, 15 runs: 2 to 5 s each on 4 vCPUs (AMD EPYC), summing to 47 s.", "Our DFT code, r²SCAN single point, 5 runs (1 k-point): from 22 s (75 atoms) to 90 s (76 atoms, spin-polarised, charged cell) on 4 vCPUs (Intel Xeon), summing to 4.3 min.", "Our DFT code, r²SCAN single point with band energies (25 atoms, 81 k-points, bands at 13 k-points): 45 s on 4 vCPUs (Intel Xeon).", "Its runs, timed or not, include those on the perfect crystal, and any on an element, but not those behind its hull of competing phases."]}}